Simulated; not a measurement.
{"property": "binding energies and charge levels of a defect pair", "host": "4H-SiC", "formula": "SiC", "space_group": "P6_3mc", "defect": "Ga on a site of Si next to S on a site of C", "symbol": "Ga_Si–S_C", "method": "The defects' values and the gaps are calculated by DFT, and not measured. The main ones are the hybrid HSE06's, with r²SCAN's beside them where those were obtained. The program is the DFT code, a plane-wave PAW code, at 420 eV, with one mean-value k-point in each supercell. In every functional the cell is held at r²SCAN's lattice, and the host's sites and the distances between them are r²SCAN's. At each charge r²SCAN relaxed many starts in the small cell (sites, bonds made or broken, spins and random moves), and the best of those in the main cell. HSE06 then relaxed the best few at the charges that might be stable, with further starts where a carrier might settle on one atom. In the main cell the lowest states' energies add r²SCAN's change from that k-point to a 2×2×2 mesh. Charged cells have Kumagai and Oba's correction (Phys. Rev. B 89, 195205), by our own code, with the static permittivity. Band edges are the perfect crystal's in the same functional, a hybrid's from a coarse mesh plus r²SCAN's change to a fine one, and they aren't shifted to the measured gap. As a check of the size, r²SCAN's lowest structures were relaxed again in the large cell. There is no spin–orbit coupling, dispersion term or vibrational energy. Each run's spin is collinear and fixed. Open shells with no net spin were tried only on dangling bonds in a covalent crystal, or where some moments had turned over by themselves. Holes on separate anions were mostly tried only with parallel spins, so their net spin is undecided.", "known_error": "Against 60 measured levels of pairs, most of them in Si and none a deep one in an oxide, this method's HSE06 missed by 0.09 eV on average and by at most 0.42, so close levels or spins may be in the wrong order, and 14 of the 60 came out metastable or at or beyond a band's edge. Against 18 measured binding energies HSE06 missed by 0.21 eV on average and by at most 0.74, nearly always binding too strongly. Other functionals' values weren't checked against measurements. Levels in wide-gap oxides and nitrides are probably less sure, since they move with the share of exact exchange. The large cell moved about 95% of r²SCAN's levels and bindings by 0.09 eV or less, though it tends to move a layered host's further. Searching 61 defects again, with three times the random moves, found a lower state in HSE06 for 5 of them, by 0.2 to 0.5 eV, and at 7 of 183 stable charges.", "definitions": "The two parts are nearest neighbours of their kinds of site, and an interstitial lies beside its partner or on an atom beside it. A binding energy is the separate parts' energy less the pair's, so it's positive where they attract. At a fixed charge the parts share it in the cheapest way that their counted states allow, which may leave a hole (h⁺) or an electron (e⁻) to the crystal. At a given Fermi level each has its own stable charge, and electrons come and go at that level. A neutral defect is the lowest of its neutral state and its charged ones with their carriers given to the crystal, at the band's edge or self-trapped. Each charge has the lowest sites, shape and spin that were found for it, so a level may join states on unlike sites. Levels are thermodynamic. Stable charges, structures and unlabelled values are HSE06's. A level at or just beyond an edge is of a localised state, and may lie inside the real gap, above all where HSE06's is too narrow. Another functional's values are for the same charges, from its own valence band, and may lie outside its own gap. They're left out where no such state was obtained in it, or its lowest isn't counted. A state isn't counted if a carrier has over 30% of its weight spread on the far half of the atoms, so shallow, hydrogen-like levels are missing, and such a donor or acceptor shows as charged across the gap. Nor is one in which the host breaks down at an extreme charge, by joining its anions with more holes than the parts bring or by further atoms leaving their sites, though most that have a milder charge's shape do count, as do most pairs with v_O at +2. Such states weren't searched in full. A state's energy is its cell's less the perfect cell's, with its electrons exchanged at the valence band's top and no reservoir for its atoms. Its nearest atoms are in Å from its middle. An atom's moment is the spin in its share of the cell, which can be a neighbour's dangling bond's. A small v is a vacancy.", "notes_with_values_in_HSE06_unless_they_name_another_method": [], "band_gap_eV": {"HSE06": 3.14, "r2SCAN": 2.6}, "binding_energies": {"at_fixed_charge": [{"reaction": "Ga_Si(-1) + S_C(+2) → Ga_Si–S_C(+1)", "binding_eV": {"HSE06": 1.38, "r2SCAN": 1.35, "r2SCAN_in_the_large_cell": 1.34}}, {"reaction": "Ga_Si(-1) + S_C(+1) → Ga_Si–S_C(0)", "binding_eV": {"HSE06": 0.98, "r2SCAN": 0.97, "r2SCAN_in_the_large_cell": 0.99}}], "by_fermi_level_in_HSE06": [{"fermi_level": "the valence band's top", "reaction": "Ga_Si(0) + S_C(+2) + e⁻ → Ga_Si–S_C(+1)", "binding_eV": {"HSE06": 1.15}}, {"fermi_level": "mid-gap", "reaction": "Ga_Si(-1) + S_C(+2) → Ga_Si–S_C(+1)", "binding_eV": {"HSE06": 1.38}}, {"fermi_level": "the conduction band's bottom", "reaction": "Ga_Si(-1) + S_C(0) → Ga_Si–S_C(0) + e⁻", "binding_eV": {"HSE06": 0.6}}], "between_neutral_defects_in_HSE06": {"binding_eV": {"HSE06": 3.52}, "with_their_carriers_in_the_crystal": []}, "further_apart_in_r2SCAN": {"charge": 1, "about": "Some pairings beyond nearest neighbours, on the nearest pair's kinds of site, each relaxed once at its spin, with no search. A negative energy means that it's bound more strongly.", "pairings": [{"sites_apart_Å": 3.61, "energy_above_the_nearest_pair_eV": {"r2SCAN": 0.54}}]}}, "stable_charges_in_HSE06": [1, 0], "charge_transition_levels": [{"transition": "(+1/0)", "above_valence_band_eV": {"HSE06": 2.97, "r2SCAN": 2.46, "r2SCAN_in_the_large_cell": 2.43}, "below_conduction_band_in_HSE06_eV": 0.17}], "levels_at_or_just_beyond_an_edge_in_HSE06": [{"transition": "(0/-1)", "above_valence_band_eV": {"HSE06": 3.15, "r2SCAN": 2.72, "r2SCAN_in_the_large_cell": 2.68}, "below_conduction_band_in_HSE06_eV": -0.01}], "parts_alone": {"Ga_Si": {"stable_charges_in_HSE06": [0, -1], "charge_transition_levels": [{"transition": "(0/-1)", "above_valence_band_eV": {"HSE06": 0.23, "r2SCAN": 0.11}, "below_conduction_band_in_HSE06_eV": 2.91}]}, "S_C": {"stable_charges_in_HSE06": [2, 1, 0], "charge_transition_levels": [{"transition": "(+2/+1)", "above_valence_band_eV": {"HSE06": 2.57, "r2SCAN": 2.08, "r2SCAN_in_the_large_cell": 2.08}, "below_conduction_band_in_HSE06_eV": 0.57}, {"transition": "(+1/0)", "above_valence_band_eV": {"HSE06": 2.77, "r2SCAN": 2.35, "r2SCAN_in_the_large_cell": 2.34}, "below_conduction_band_in_HSE06_eV": 0.37}]}}, "states": [{"method": "HSE06, with r²SCAN's change to the finer mesh in its energy", "charge": 1, "stable_for_fermi_levels_eV": [0.0, 2.97], "net_spin_μB": 0, "structure": "One Ga lies 0.33 Å from a 4-fold site of Si, with 3 C at 1.94 to 1.95 Å and 1 S at 2.27 Å. One S lies on a 4-fold site of C, with 3 Si at 2.15 to 2.17 Å and 1 Ga at 2.27 Å. Those two atoms are 2.27 Å apart.", "energy_eV": {"HSE06": -3797.963}, "of_which_Kumagai_Oba_correction_eV": 0.258, "nearest_atoms": ["Ga 0.92 0.53 0.40", "S -0.92 -0.53 -0.40", "C 2.31 -0.57 -0.39", "C 0.66 2.29 -0.40", "C 0.66 0.38 2.32", "Si -2.65 0.50 0.37", "Si -0.89 -2.55 0.37", "Si -0.89 -0.51 -2.57"], "next_state_found": {"method": "HSE06, with r²SCAN's change to the finer mesh in its energy", "higher_by_eV": {"HSE06": 0.05}, "net_spin_μB": 0, "structure": "One S lies on a 4-fold site of C, with 3 Si at 2.15 to 2.17 Å and 1 Ga at 2.27 Å. One Ga lies 0.34 Å from a 4-fold site of Si, with 3 C at 1.94 Å and 1 S at 2.27 Å. Those two atoms are 2.27 Å apart."}}, {"method": "HSE06, with r²SCAN's change to the finer mesh in its energy", "charge": 0, "stable_for_fermi_levels_eV": [2.97, 3.14], "net_spin_μB": 1, "structure": "One Ga lies 0.30 Å from a 4-fold site of Si, with 3 C at 1.95 Å and 1 S at 2.27 Å. One S lies on a 4-fold site of C, with 3 Si at 2.15 to 2.27 Å and 1 Ga at 2.27 Å. Those two atoms are 2.27 Å apart. Its largest moments, in μB, are 0.22 on Si.", "energy_eV": {"HSE06": -3794.992}, "of_which_Kumagai_Oba_correction_eV": 0, "nearest_atoms": ["Ga 0.00 -0.03 -1.13", "S 0.00 0.03 1.13", "C 1.65 -0.98 -1.53", "C 0.00 1.88 -1.53", "C -1.66 -0.98 -1.53", "Si 1.75 -1.04 1.78", "Si -1.75 -1.04 1.77", "Si 0.00 2.18 1.84"], "next_state_found": {"method": "HSE06, with r²SCAN's change to the finer mesh in its energy", "higher_by_eV": {"HSE06": 0.1}, "net_spin_μB": 1, "structure": "One Ga lies 0.31 Å from a 4-fold site of Si, with 3 C at 1.95 Å and 1 S at 2.27 Å. One S lies on a 4-fold site of C, with 3 Si at 2.15 to 2.24 Å and 1 Ga at 2.27 Å. Those two atoms are 2.27 Å apart. Its largest moments, in μB, are 0.20 on Si."}}, {"method": "HSE06, with r²SCAN's change to the finer mesh in its energy", "charge": -1, "stable_for_fermi_levels_eV": null, "net_spin_μB": 0, "structure": "One Ga lies on a 4-fold site of Si, with 3 C at 1.95 Å and 1 S at 2.26 Å. One S lies on a 4-fold site of C, with 3 Si at 2.13 to 2.44 Å and 1 Ga at 2.26 Å. Those two atoms are 2.26 Å apart. Of the host's other atoms, these have drawn together: Si–Si from 3.08 to 2.52 Å, Si–Si from 3.08 to 2.52 Å and Si–Si from 3.08 to 2.54 Å.", "energy_eV": {"HSE06": -3791.842}, "of_which_Kumagai_Oba_correction_eV": 0.045}], "search": {"charges_tried": [-3, -2, -1, 0, 1, 2, 3], "r2SCAN_relaxations_in_the_small_cell": 361, "r2SCAN_relaxations_in_the_main_cell": 23, "HSE06_relaxations": 11}, "host_crystal": {"lattice": "relaxed in r²SCAN", "primitive_cell_Å": ["3.0775 0.0000 0.0000", "-1.5388 2.6652 0.0000", "0.0000 0.0000 10.0765"], "atoms_Å": ["Si 0.0000 0.0000 10.0762", "Si 0.0000 0.0000 5.0380", "Si 0.0000 1.7768 2.5194", "Si 1.5388 0.8884 7.5577", "C 0.0000 0.0000 1.8885", "C 0.0000 0.0000 6.9268", "C 0.0000 1.7768 4.4143", "C 1.5388 0.8884 9.4526"], "static_permittivity_in_r2SCAN_xx_yy_zz": [9.7, 9.7, 10.4], "supercells": {"small": {"atoms": 96, "nearest_image_Å": 10.7}, "main": {"atoms": 160, "nearest_image_Å": 12.3, "matrix": [[0, 4, 0], [2, -1, -1], [-5, -2, 0]], "k_point": [0.188, 0.145, 0.25]}, "large": {"atoms": 320, "nearest_image_Å": 15.9}}}, "run_times": ["search of many r²SCAN relaxations, four at a time, in the small cell, 11 runs (96 atoms): 312 to 1,123 s each on 16 vCPUs (AMD EPYC).", "r²SCAN relaxation, in the main cell, 25 runs: 23 to 86 s each on 8 vCPUs (AMD EPYC, Intel Xeon).", "HSE06 band edges, in the primitive cell (8 atoms): 8 s on 32 vCPUs (AMD EPYC).", "r²SCAN band edges, in the primitive cell, 2 runs (8 atoms): 6 to 10 s each on 32 vCPUs (AMD EPYC).", "HSE06 relaxation, in the main cell, 12 runs: 5 to 10 s each on one H100.", "r²SCAN single point, in the main cell on 2×2×2 k-points, 21 runs: 30 to 90 s each on 16 vCPUs (AMD EPYC, Intel Xeon).", "r²SCAN single point, in the main cell, 9 runs: 21 to 47 s each on 8 vCPUs (AMD EPYC).", "r²SCAN relaxation, in the large cell: 31 s on 32 vCPUs (AMD EPYC).", "r²SCAN relaxation, in the large cell, 3 runs: 4 to 7 s each on one H100."]}